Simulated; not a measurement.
{"formula": "Hg2TcBr8", "space_group": "C2/m", "property": "orbital make-up of the electronic states", "method": {"name": "r²SCAN+rVV10, with Löwdin's projections of the states", "program": "our DFT code", "known_error": "In our tests on 61 crystals, our DFT code and VASP agreed within 0.05 eV on a centre and 1 point on a share nine times in ten, but another choice of orbitals often changes a share by 10 to 60% of itself, and typically moves a centre by 0.1 eV, or by 0.3 for an early metal's d and 0.7 for a metal's p."}, "notes": ["Our DFT code projects the states on free atoms' orbitals, made orthogonal by Löwdin's method, and our own script averages over energy, so counts and shares are approximate.", "A shell's centre is the mean energy of the middle 80% of its filled states, over all its element's atoms, and its marks are the means around their 10% and 90% points. Its count includes its share of the bonds, so a formally empty shell has one too.", "Energies are from the valence-band top, and states are counted down to −12 eV, or −17 for Hg 5d and Br 4p. A shell may have gaps between its marks, so its centre is a mean and needn't be a level. Weight in a distant band can pull a mark far out, and the centre too.", "The shares of the highest filled and the lowest empty state are means over any states that are degenerate with them. Those within 0.3 eV can differ, since a flatter band nearby can outweigh that state.", "The rest of the states lies in shells that aren't named, such as most elements' outer s, or in no orbital, as between the atoms. Most metals' empty p shells aren't projected on, so their neighbours' counts and shares take in part of that weight.", "These states are calculated without spin–orbit coupling, which would split Br 4p and Hg 5d.", "The remaining notes are on the crystal's structure and ground state.", "Without a U, the gap in r²SCAN+rVV10 of a compound with moments on an open d shell can be several times too narrow.", "r²SCAN+rVV10 can choose the wrong magnetic order, or give one to a crystal that really has none."], "values": {"filled_shells": {"Hg 5d": {"electrons_per_atom": 10.0, "centre_eV": -5.69, "lower_mark_eV": -6.0, "upper_mark_eV": -4.3}, "Tc 4d": {"electrons_per_atom": 5.3, "centre_eV": -2.9, "lower_mark_eV": -4.3, "upper_mark_eV": -0.6}, "Br 4p": {"electrons_per_atom": 5.4, "centre_eV": -1.89, "lower_mark_eV": -4.3, "upper_mark_eV": -0.4}}, "shares_within_0.3_eV_of_the_valence_band_top_percent": {"Br 4p": 85, "Tc 4d": 8, "Hg 5d": 6, "the rest": 1}, "shares_within_0.3_eV_of_the_conduction_band_bottom_percent": {"Tc 4d": 70, "Br 4p": 20, "the rest": 10}, "shares_of_the_highest_filled_state_percent": {"Br 4p": 81, "Tc 4d": 13, "Hg 5d": 5, "the rest": 1}, "shares_of_the_lowest_empty_state_percent": {"Tc 4d": 69, "Br 4p": 18, "the rest": 13}}, "structure": {"cell": {"a": 12.344, "b": 8.104, "c": 6.667, "beta": 89.65}, "sites": [["Hg", "4h", 0, 0.2808, 0.5], ["Tc", "2a", 0, 0, 0], ["Br", "4i", 0.1222, 0, 0.6954], ["Br", "4i", 0.3592, 0, 0.3451], ["Br", "8j", 0.1183, 0.22, 0.1504]], "relaxed_in": "r²SCAN+rVV10", "starting_structure": "a calculated one from the Alexandria database"}, "ground_state": {"method": "r²SCAN+rVV10", "program": "our DFT code", "energy_above_hull_meV_per_atom": 25, "magnetic_order": "antiferromagnetic"}, "run_times": {"this_property": ["Our DFT code, r²SCAN+rVV10 single point with density of states (22 atoms, 36 k-points, 288-point k-mesh for the density of states, spin-polarised): 9.5 min on 16 vCPUs (Intel Xeon)."]}}